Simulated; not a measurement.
{"pair": "Cl–Cr", "atomic_numbers": [17, 24], "series": ["Short-range repulsion between Cl and another atom", "Short-range repulsion between Cr and another atom"], "about": "The energy of two neutral atoms as they're pushed together, over that of the separate atoms in the same method. It sets how an ion scatters and slows in plasma etching, sputtering and implantation. Each value is that of the lowest electronic state found with the nuclei at rest. A real collision can be too fast to stay in that state, and can eject electrons, and in a solid the neighbours change the last few eV.", "method": "All-electron calculations in PySCF, spin-unrestricted, with scalar relativity (spin-free X2C), Gaussian nuclei, density fitting and no spin–orbit coupling. The basis is Dyall's uncontracted all-electron triple-zeta one, to which we added even-tempered diffuse functions, and d and f functions in its gaps. It has no counterpoise correction. Of the functionals, r²SCAN is the main one, and only ωB97M-V has a term for dispersion.", "search": "At each distance r²SCAN searched the spins and the numbers of filled σ, π, δ and φ orbitals, in the like double-zeta basis, with real orbitals and the symmetry C2v. It moved one electron at a time, tried the neighbouring distances' configurations and orbitals, and tried opposite spins on the two atoms. The other methods ranked up to twelve of its configurations within 2 eV of its lowest, in that basis. Its own lowest few and each of theirs were then run in the triple-zeta basis, where each method gives its lowest. They all start from r²SCAN's orbitals, so they can miss a state that it puts higher or lacks, as where Hartree–Fock would part the two spins further, or slide into another of the same symmetry. No solution's stability was tested, so one may be a saddle point, and too high. For each free atom, up to eight within 2 eV were run in every method. A d-block atom was also run from every high-spin filling of its s and d orbitals, and of their hybrids. Under about 100 eV, Hartree–Fock then made a like search of its own for the pair, and gives the lower of its two results. MP2 and CCSD(T) weren't run on that search's states.", "correlated_methods": "CCSD(T) is unrestricted MP2 in the triple-zeta basis, plus the difference between CCSD(T) and MP2 in the double-zeta one, without its highest empty orbitals. For the pair it's the lowest over the configurations that are lowest in r²SCAN, ωB97M-V or MP2. A run with an amplitude over 0.6 has broken down, and isn't counted, for the pair or for an atom. CCSD(T) also needs the same Hartree–Fock determinant in both bases. So under 100 eV it isn't given where a jump in the difference between their MP2 correlation energies suggests otherwise, as at about 0.2% of points. MP2 and CCSD(T) correlate the outer 29 of the 41 electrons, and are given only at distances where a gap still lies between those and the rest. In MP2 tests of four heavy pairs that freeze shallow shells, that raised the repulsion by up to 4% at 20 to 110 eV, and by up to 16% at a few eV.", "formulas": "ZBL, Kr–C and Molière aren't calculations of this pair. They're the general screened Coulomb formulas that simulators of sputtering and implantation use, with the last two on Firsov's screening length, as in SDTrimSP's manual (Mutzke et al., report IPP 2019-02).", "numerical_checks": "A sample of 89 pairs was searched again, about twice as widely. Atoms with open d shells are the hardest to search, and there is one such atom in 39 of those pairs, and two in 14. Of the sample's 1845 distances, the second search was over 0.05 eV lower at 5 (at worst by 0.08 eV, for Mg–La at 2.2 Å, or 4% of its energy of 2.11 eV), and the first at 4 (at worst by 0.12 eV, for Br–Zr at 2 Å, or 7.1% of its energy of -1.67 eV). At 24 test geometries of 12 pairs, a much finer grid, exact integrals on the same density, and dropping fewer nearly dependent functions each moved r²SCAN's repulsion by at most 0.004 eV, and at most 0.7%.", "lab_check": "This sort of pair hasn't been checked against measurements, which we have only for pairs of noble gases. Pairs of noble gases missed our check against 26 curves of 14 pairs, which were fitted to the scattering of fast beams between 1954 and 1974, and mostly come from one review (Leonas, Sov. Phys. Usp. 15, 266 (1973)). At the middles of those curves, from 0.4 to 78 eV, r²SCAN's closest approach is off by a mean 5.4% (the mark was 5%, the signed mean is +3.7% and the worst 13%), CCSD(T)'s by 5.4% and the ZBL formula's by 9.7%. In its changes between pairs, of a mean 0.61 Å, r²SCAN is off by 21% (the mark was a third), with the right sign in 219 of the 222 over 0.1 Å.", "doubts": ["Some of these results are doubtful; see the notes after them."], "free_atoms_in_r²SCAN": {"Cl": {"spin": 1, "highest_filled_level_eV": -8.44}, "Cr": {"spin": 6, "highest_filled_level_eV": -3.82}}, "energies_eV": [{"distance_Å": 0.2, "r²SCAN": 7853.4, "LDA": 7835.9, "PBE0": 7849.8, "ωB97M-V": 7853.9, "Hartree–Fock": 7859.3, "MP2": 7853.7, "CCSD(T)": 7854.3, "ZBL": 7751.4, "Kr–C": 7922.2, "Molière": 7656.7}, {"distance_Å": 0.25, "r²SCAN": 5006.4, "LDA": 4991.3, "PBE0": 5004.1, "ωB97M-V": 5007.2, "Hartree–Fock": 5015.1, "MP2": 5009.2, "CCSD(T)": 5009.9, "ZBL": 4831.4, "Kr–C": 5006.2, "Molière": 4915.7}, {"distance_Å": 0.3, "r²SCAN": 3283.2, "LDA": 3271.1, "PBE0": 3281.1, "ωB97M-V": 3283.6, "Hartree–Fock": 3288.7, "MP2": 3283.7, "CCSD(T)": 3284.3, "ZBL": 3183.7, "Kr–C": 3345.9, "Molière": 3366.7}, {"distance_Å": 0.35, "r²SCAN": 2239.1, "LDA": 2228.9, "PBE0": 2237.7, "ωB97M-V": 2239.5, "Hartree–Fock": 2244.3, "MP2": 2239.2, "CCSD(T)": 2239.8, "ZBL": 2186.0, "Kr–C": 2326.4, "Molière": 2413.9}, {"distance_Å": 0.4, "r²SCAN": 1575.4, "LDA": 1566.2, "PBE0": 1574.5, "ωB97M-V": 1576.2, "Hartree–Fock": 1581.6, "MP2": 1575.6, "CCSD(T)": 1576.7, "ZBL": 1550.0, "Kr–C": 1666.3, "Molière": 1789.4}, {"distance_Å": 0.45, "r²SCAN": 1137.1, "LDA": 1127.9, "PBE0": 1136.2, "ωB97M-V": 1137.4, "Hartree–Fock": 1144.5, "MP2": 1137.0, "CCSD(T)": 1138.4, "ZBL": 1127.9, "Kr–C": 1221.9, "Molière": 1359.4}, {"distance_Å": 0.5, "r²SCAN": 842.0, "LDA": 833.7, "PBE0": 841.2, "ωB97M-V": 842.4, "Hartree–Fock": 849.5, "MP2": 841.7, "CCSD(T)": 843.2, "ZBL": 838.5, "Kr–C": 913.5, "Molière": 1052.0}, {"distance_Å": 0.6, "r²SCAN": 496.0, "LDA": 490.0, "PBE0": 495.6, "ωB97M-V": 496.3, "Hartree–Fock": 502.1, "MP2": 495.6, "CCSD(T)": 496.8, "ZBL": 487.6, "Kr–C": 535.1, "Molière": 655.2}, {"distance_Å": 0.7, "r²SCAN": 299.0, "LDA": 294.2, "PBE0": 298.7, "ωB97M-V": 298.9, "Hartree–Fock": 304.5, "MP2": 298.2, "CCSD(T)": 299.3, "ZBL": 298.6, "Kr–C": 329.3, "Molière": 423.0}, {"distance_Å": 0.8, "r²SCAN": 176.0, "LDA": 171.7, "PBE0": 176.0, "ωB97M-V": 176.4, "Hartree–Fock": 182.7, "MP2": 174.5, "CCSD(T)": 176.5, "ZBL": 190.0, "Kr–C": 210.5, "Molière": 279.7}, {"distance_Å": 0.9, "r²SCAN": 106.1, "LDA": 102.4, "PBE0": 106.4, "ωB97M-V": 106.6, "Hartree–Fock": 113.4, "MP2": 104.1, "CCSD(T)": 106.7, "ZBL": 124.5, "Kr–C": 138.6, "Molière": 188.2}, {"distance_Å": 1.0, "r²SCAN": 67.71, "LDA": 64.29, "PBE0": 68.01, "ωB97M-V": 68.06, "Hartree–Fock": 73.64, "MP2": 65.86, "CCSD(T)": 68.03, "ZBL": 83.6, "Kr–C": 93.43, "Molière": 128.2}, {"distance_Å": 1.1, "r²SCAN": 44.07, "LDA": 41.17, "PBE0": 44.06, "ωB97M-V": 44.22, "Hartree–Fock": 48.95, "MP2": 43.25, "CCSD(T)": 44.29, "ZBL": 57.25, "Kr–C": 64.15, "Molière": 88.31}, {"distance_Å": 1.2, "r²SCAN": 28.45, "LDA": 25.83, "PBE0": 28.61, "ωB97M-V": 28.48, "Hartree–Fock": 33.31, "MP2": 27.92, "CCSD(T)": 28.63, "ZBL": 39.89, "Kr–C": 44.69, "Molière": 61.33}, {"distance_Å": 1.3, "r²SCAN": 17.71, "LDA": 15.44, "PBE0": 17.97, "ωB97M-V": 17.78, "Hartree–Fock": 22.56, "MP2": 17.2, "CCSD(T)": 17.93, "ZBL": 28.22, "Kr–C": 31.5, "Molière": 42.89}, {"distance_Å": 1.4, "r²SCAN": 10.27, "LDA": 8.452, "PBE0": 10.58, "ωB97M-V": 10.55, "Hartree–Fock": 14.48, "MP2": 10.17, "CCSD(T)": 10.7, "ZBL": 20.25, "Kr–C": 22.42, "Molière": 30.18}, {"distance_Å": 1.5, "r²SCAN": 5.13, "LDA": 3.576, "PBE0": 5.404, "ωB97M-V": 5.52, "Hartree–Fock": 8.685, "MP2": 5.148, "CCSD(T)": 5.522, "ZBL": 14.71, "Kr–C": 16.07, "Molière": 21.34}, {"distance_Å": 1.6, "r²SCAN": 1.619, "LDA": 0.3, "PBE0": 1.86, "ωB97M-V": 1.913, "Hartree–Fock": 4.598, "MP2": 1.707, "CCSD(T)": 1.951, "ZBL": 10.82, "Kr–C": 11.59, "Molière": 15.16}, {"distance_Å": 1.8, "r²SCAN": -2.22, "LDA": -3.175, "PBE0": -2.04, "ωB97M-V": -2.096, "Hartree–Fock": -0.14, "MP2": -1.882, "CCSD(T)": -1.958, "ZBL": 6.047, "Kr–C": 6.126, "Molière": 7.734}, {"distance_Å": 2.0, "r²SCAN": -3.642, "LDA": -4.355, "PBE0": -3.504, "ωB97M-V": -3.637, "Hartree–Fock": -2.166, "MP2": -3.009, "CCSD(T)": -3.41, "ZBL": 3.509, "Kr–C": 3.287, "Molière": 3.996}], "closest_approach": {"about": "The turning point of a head-on collision with that energy in the centre-of-mass frame, by interpolating each method's energies.", "values": [{"energy_eV": 1, "distance_Å": {"r²SCAN": 1.623, "LDA": 1.574, "PBE0": 1.632, "ωB97M-V": 1.633, "Hartree–Fock": 1.734, "MP2": 1.627, "CCSD(T)": 1.635, "ZBL": 2.509, "Kr–C": 2.392, "Molière": 2.429}, "formulas'_errors_in_%_of_r²SCAN's_distance": {"ZBL": 54.6, "Kr–C": 47.4, "Molière": 49.7}, "of_the_methods_but_Hartree–Fock": {"spread_in_%_of_r²SCAN's_distance": 3.8, "against_ZBL": "all stop the atoms closer together"}}, {"energy_eV": 3, "distance_Å": {"r²SCAN": 1.556, "LDA": 1.515, "PBE0": 1.563, "ωB97M-V": 1.565, "Hartree–Fock": 1.651, "MP2": 1.557, "CCSD(T)": 1.566, "ZBL": 2.06, "Kr–C": 2.03, "Molière": 2.088}, "formulas'_errors_in_%_of_r²SCAN's_distance": {"ZBL": 32.4, "Kr–C": 30.5, "Molière": 34.2}, "of_the_methods_but_Hartree–Fock": {"spread_in_%_of_r²SCAN's_distance": 3.3, "against_ZBL": "all stop the atoms closer together"}}, {"energy_eV": 10, "distance_Å": {"r²SCAN": 1.405, "LDA": 1.374, "PBE0": 1.41, "ωB97M-V": 1.409, "Hartree–Fock": 1.474, "MP2": 1.403, "CCSD(T)": 1.412, "ZBL": 1.626, "Kr–C": 1.646, "Molière": 1.723}, "formulas'_errors_in_%_of_r²SCAN's_distance": {"ZBL": 15.8, "Kr–C": 17.2, "Molière": 22.7}, "of_the_methods_but_Hartree–Fock": {"spread_in_%_of_r²SCAN's_distance": 2.6, "against_ZBL": "all stop the atoms closer together"}}, {"energy_eV": 30, "distance_Å": {"r²SCAN": 1.188, "LDA": 1.169, "PBE0": 1.189, "ωB97M-V": 1.188, "Hartree–Fock": 1.227, "MP2": 1.184, "CCSD(T)": 1.19, "ZBL": 1.282, "Kr–C": 1.314, "Molière": 1.402}, "formulas'_errors_in_%_of_r²SCAN's_distance": {"ZBL": 7.9, "Kr–C": 10.6, "Molière": 18.0}, "of_the_methods_but_Hartree–Fock": {"spread_in_%_of_r²SCAN's_distance": 1.8, "against_ZBL": "all stop the atoms closer together"}}, {"energy_eV": 100, "distance_Å": {"r²SCAN": 0.913, "LDA": 0.905, "PBE0": 0.913, "ωB97M-V": 0.914, "Hartree–Fock": 0.928, "MP2": 0.908, "CCSD(T)": 0.914, "ZBL": 0.954, "Kr–C": 0.982, "Molière": 1.066}, "formulas'_errors_in_%_of_r²SCAN's_distance": {"ZBL": 4.6, "Kr–C": 7.6, "Molière": 16.8}, "of_the_methods_but_Hartree–Fock": {"spread_in_%_of_r²SCAN's_distance": 1.0, "against_ZBL": "all stop the atoms closer together"}}, {"energy_eV": 300, "distance_Å": {"r²SCAN": 0.699, "LDA": 0.696, "PBE0": 0.699, "ωB97M-V": 0.699, "Hartree–Fock": 0.703, "MP2": 0.699, "CCSD(T)": 0.7, "ZBL": 0.699, "Kr–C": 0.72, "Molière": 0.783}, "formulas'_errors_in_%_of_r²SCAN's_distance": {"ZBL": -0.1, "Kr–C": 3.0, "Molière": 11.9}, "of_the_methods_but_Hartree–Fock": {"spread_in_%_of_r²SCAN's_distance": 0.5, "against_ZBL": "they disagree on the sign"}}, {"energy_eV": 1000, "distance_Å": {"r²SCAN": 0.4709, "LDA": 0.4694, "PBE0": 0.4707, "ωB97M-V": 0.4709, "Hartree–Fock": 0.4721, "MP2": 0.4708, "CCSD(T)": 0.4711, "ZBL": 0.4699, "Kr–C": 0.4841, "Molière": 0.51}, "formulas'_errors_in_%_of_r²SCAN's_distance": {"ZBL": -0.2, "Kr–C": 2.8, "Molière": 8.4}, "of_the_methods_but_Hartree–Fock": {"spread_in_%_of_r²SCAN's_distance": 0.4, "against_ZBL": "they disagree on the sign"}}, {"energy_eV": 3000, "distance_Å": {"r²SCAN": 0.3114, "LDA": 0.3109, "PBE0": 0.3113, "ωB97M-V": 0.3114, "Hartree–Fock": 0.3116, "MP2": 0.3114, "CCSD(T)": 0.3114, "ZBL": 0.3076, "Kr–C": 0.3145, "Molière": 0.3167}, "formulas'_errors_in_%_of_r²SCAN's_distance": {"ZBL": -1.2, "Kr–C": 1.0, "Molière": 1.7}, "of_the_methods_but_Hartree–Fock": {"spread_in_%_of_r²SCAN's_distance": 0.2, "against_ZBL": "all stop the atoms farther apart"}}]}, "momentum_transfer_cross_section": {"about": "The classical scattering integral of 1 − cos θ over the impact area, at that energy in the centre-of-mass frame, by our own quadrature. A calculated curve counts only where it's positive, so the pair's attraction is left out. The nuclear stopping is the energy that the moving atom loses to one at rest, integrated over the impact area, and so is that area times half its loss in a head-on collision. It's for the elements' mean masses, and leaves out electronic stopping.", "values": [{"energy_eV": 100, "area_Å²": {"r²SCAN": 3.15, "LDA": 3.08, "PBE0": 3.15, "ωB97M-V": 3.15, "Hartree–Fock": 3.28, "MP2": 3.11, "CCSD(T)": 3.15, "ZBL": 3.45, "Kr–C": 3.66, "Molière": 4.26}, "formulas'_errors_in_%_of_r²SCAN's_area": {"ZBL": 9.5, "Kr–C": 16.1, "Molière": 35.4}, "nuclear_stopping": {"Cl on Cr": {"energy_in_the_laboratory_eV": 168, "eV_Å²": {"r²SCAN": 255.0, "ZBL": 279.0}}, "Cr on Cl": {"energy_in_the_laboratory_eV": 247, "eV_Å²": {"r²SCAN": 374.0, "ZBL": 410.0}}}}, {"energy_eV": 300, "area_Å²": {"r²SCAN": 1.86, "LDA": 1.84, "PBE0": 1.86, "ωB97M-V": 1.86, "Hartree–Fock": 1.89, "MP2": 1.85, "CCSD(T)": 1.86, "ZBL": 1.92, "Kr–C": 2.04, "Molière": 2.42}, "formulas'_errors_in_%_of_r²SCAN's_area": {"ZBL": 3.1, "Kr–C": 9.5, "Molière": 30.0}, "nuclear_stopping": {"Cl on Cr": {"energy_in_the_laboratory_eV": 505, "eV_Å²": {"r²SCAN": 453.0, "ZBL": 466.0}}, "Cr on Cl": {"energy_in_the_laboratory_eV": 740, "eV_Å²": {"r²SCAN": 664.0, "ZBL": 684.0}}}}, {"energy_eV": 1000, "area_Å²": {"r²SCAN": 0.921, "LDA": 0.915, "PBE0": 0.92, "ωB97M-V": 0.921, "Hartree–Fock": 0.926, "MP2": 0.921, "CCSD(T)": 0.922, "ZBL": 0.91, "Kr–C": 0.968, "Molière": 1.11}, "formulas'_errors_in_%_of_r²SCAN's_area": {"ZBL": -1.2, "Kr–C": 5.1, "Molière": 20.9}, "nuclear_stopping": {"Cl on Cr": {"energy_in_the_laboratory_eV": 1682, "eV_Å²": {"r²SCAN": 747.0, "ZBL": 738.0}}, "Cr on Cl": {"energy_in_the_laboratory_eV": 2467, "eV_Å²": {"r²SCAN": 1100.0, "ZBL": 1080.0}}}}, {"energy_eV": 3000, "area_Å²": {"r²SCAN": 0.421, "LDA": 0.42, "PBE0": 0.421, "ωB97M-V": 0.421, "Hartree–Fock": 0.422, "MP2": 0.421, "CCSD(T)": 0.421, "ZBL": 0.414, "Kr–C": 0.437, "Molière": 0.465}, "formulas'_errors_in_%_of_r²SCAN's_area": {"ZBL": -1.8, "Kr–C": 3.6, "Molière": 10.3}, "nuclear_stopping": {"Cl on Cr": {"energy_in_the_laboratory_eV": 5045, "eV_Å²": {"r²SCAN": 1020.0, "ZBL": 1010.0}}, "Cr on Cl": {"energy_in_the_laboratory_eV": 7400, "eV_Å²": {"r²SCAN": 1500.0, "ZBL": 1480.0}}}}]}, "electronic_states": {"about": "In r²SCAN. The screening is the energy as a share of the bare nuclei's repulsion. The spin is the excess of electrons with one spin over those with the other, or 2S. Where S² is well over S(S + 1), the determinant mixes several spin states, and its spin needn't be the true ground state's. Other methods' spins are given where their lowest configuration's differs. A dipole is positive if the second atom's end is. The next configuration's energy is over the lowest's, and is given only where one that was run lies within 1 eV. It has to differ in its numbers of σ, π, δ or φ electrons, or of doubly filled orbitals.", "values": [{"distance_Å": 0.2, "screening": 0.267, "electrons": "18 σ, 19 π, 4 δ", "spin": 1, "S²": 0.78, "highest_filled_level_eV": -5.64, "dipole_D": -3.87, "starts_tried": 6}, {"distance_Å": 0.25, "screening": 0.213, "electrons": "20 σ, 17 π, 4 δ", "spin": 1, "S²": 0.78, "highest_filled_level_eV": -4.08, "dipole_D": -3.03, "spin_in_other_methods": {"Hartree–Fock": 3}, "next_configuration_eV": 0.39, "starts_tried": 11}, {"distance_Å": 0.3, "screening": 0.168, "electrons": "20 σ, 17 π, 4 δ", "spin": 1, "S²": 0.77, "highest_filled_level_eV": -3.57, "dipole_D": -3.31, "next_configuration_eV": 0.9, "starts_tried": 11}, {"distance_Å": 0.35, "screening": 0.133, "electrons": "20 σ, 17 π, 4 δ", "spin": 1, "S²": 0.76, "highest_filled_level_eV": -3.93, "dipole_D": -3.04, "spin_in_other_methods": {"Hartree–Fock": 3}, "next_configuration_eV": 0.22, "starts_tried": 11}, {"distance_Å": 0.4, "screening": 0.107, "electrons": "19 σ, 18 π, 4 δ", "spin": 3, "S²": 3.75, "highest_filled_level_eV": -4.5, "dipole_D": -0.04, "starts_tried": 9}, {"distance_Å": 0.45, "screening": 0.0871, "electrons": "18 σ, 19 π, 4 δ", "spin": 1, "S²": 0.75, "highest_filled_level_eV": -3.22, "dipole_D": 3.63, "starts_tried": 10}, {"distance_Å": 0.5, "screening": 0.0717, "electrons": "18 σ, 19 π, 4 δ", "spin": 1, "S²": 0.75, "highest_filled_level_eV": -4.25, "dipole_D": 3.14, "starts_tried": 7}, {"distance_Å": 0.6, "screening": 0.0507, "electrons": "18 σ, 19 π, 4 δ", "spin": 1, "S²": 0.76, "highest_filled_level_eV": -5.36, "dipole_D": 2.35, "starts_tried": 6}, {"distance_Å": 0.7, "screening": 0.0356, "electrons": "18 σ, 19 π, 4 δ", "spin": 1, "S²": 0.75, "highest_filled_level_eV": -4.99, "dipole_D": 2.26, "next_configuration_eV": 0.22, "starts_tried": 16}, {"distance_Å": 0.8, "screening": 0.024, "electrons": "19 σ, 18 π, 4 δ", "spin": 3, "S²": 3.76, "highest_filled_level_eV": -5.08, "dipole_D": 1.94, "spin_in_other_methods": {"LDA": 1, "MP2": 1}, "next_configuration_eV": 0.46, "starts_tried": 20}, {"distance_Å": 0.9, "screening": 0.0163, "electrons": "20 σ, 18 π, 3 δ", "spin": 3, "S²": 3.76, "highest_filled_level_eV": -4.79, "dipole_D": 2.11, "spin_in_other_methods": {"LDA": 1, "MP2": 1}, "next_configuration_eV": 0.62, "starts_tried": 19}, {"distance_Å": 1.0, "screening": 0.0115, "electrons": "20 σ, 18 π, 3 δ", "spin": 3, "S²": 3.76, "highest_filled_level_eV": -3.99, "dipole_D": 1.53, "spin_in_other_methods": {"Hartree–Fock": 5}, "next_configuration_eV": 0.41, "starts_tried": 26}, {"distance_Å": 1.1, "screening": 0.00825, "electrons": "21 σ, 18 π, 2 δ", "spin": 5, "S²": 8.75, "highest_filled_level_eV": -4.5, "dipole_D": 0.78, "next_configuration_eV": 0.81, "starts_tried": 18}, {"distance_Å": 1.2, "screening": 0.00581, "electrons": "21 σ, 18 π, 2 δ", "spin": 5, "S²": 8.76, "highest_filled_level_eV": -4.2, "dipole_D": 1.11, "spin_in_other_methods": {"LDA": 3, "PBE0": 3, "ωB97M-V": 3, "CCSD(T)": 3}, "next_configuration_eV": 0.18, "starts_tried": 19}, {"distance_Å": 1.3, "screening": 0.00392, "electrons": "21 σ, 18 π, 2 δ", "spin": 5, "S²": 8.76, "highest_filled_level_eV": -4.12, "dipole_D": 1.4, "spin_in_other_methods": {"LDA": 3, "PBE0": 3, "ωB97M-V": 3, "CCSD(T)": 3}, "next_configuration_eV": 0.23, "starts_tried": 19}, {"distance_Å": 1.4, "screening": 0.00245, "electrons": "21 σ, 18 π, 2 δ", "spin": 5, "S²": 8.76, "highest_filled_level_eV": -4.11, "dipole_D": 1.59, "spin_in_other_methods": {"ωB97M-V": 3, "CCSD(T)": 3}, "next_configuration_eV": 0.48, "starts_tried": 17}, {"distance_Å": 1.5, "screening": 0.00131, "electrons": "21 σ, 18 π, 2 δ", "spin": 5, "S²": 8.77, "highest_filled_level_eV": -4.18, "dipole_D": 1.79, "next_configuration_eV": 0.78, "starts_tried": 16}, {"distance_Å": 1.6, "screening": 0.000441, "electrons": "21 σ, 18 π, 2 δ", "spin": 5, "S²": 8.77, "highest_filled_level_eV": -4.3, "dipole_D": 2.05, "starts_tried": 16}, {"distance_Å": 1.8, "screening": -0.00068, "electrons": "21 σ, 18 π, 2 δ", "spin": 5, "S²": 8.77, "highest_filled_level_eV": -4.65, "dipole_D": 2.76, "starts_tried": 14}, {"distance_Å": 2.0, "screening": -0.00124, "electrons": "21 σ, 18 π, 2 δ", "spin": 5, "S²": 8.77, "highest_filled_level_eV": -5.01, "dipole_D": 3.67, "starts_tried": 14}]}, "convergence_with_the_basis": [{"distance_Å": 0.3, "r²SCAN_eV": {"double_zeta": 3317.1, "triple_zeta": 3283.2, "quadruple_zeta": 3281.5}, "triple_over_quadruple_in_%": 0.1}, {"distance_Å": 0.7, "r²SCAN_eV": {"double_zeta": 304.0, "triple_zeta": 299.0, "quadruple_zeta": 298.6}, "triple_over_quadruple_in_%": 0.2}, {"distance_Å": 1.2, "r²SCAN_eV": {"double_zeta": 28.95, "triple_zeta": 28.45, "quadruple_zeta": 28.41}, "triple_over_quadruple_in_%": 0.1}, {"distance_Å": 1.5, "r²SCAN_eV": {"double_zeta": 5.185, "triple_zeta": 5.13, "quadruple_zeta": 5.115}, "triple_over_quadruple_in_%": 0.3}], "against_VASP": {"about": "How close VASP's PAW files can come. These are other runs than those above: r²SCAN without spin and with Fermi smearing of 0.3 eV, for the pair and its atoms, so that both codes treat spin and occupations alike. The values are free energies. VASP had its PBE-made files, a cubic box of 11 Å and the stated cutoff. Its error is against PySCF with all electrons, and includes those of its frozen cores, its overlapping spheres, its cutoff and its box, and that of PySCF's basis. The box's reached 3.5% in tests with Cs, at 3 eV. VASP's error is given as a percentage only where the all-electron repulsion is over 3 eV. A null is a run that didn't converge or finish, as VASP's may not where its spheres overlap far.", "values": [{"distance_Å": 0.8, "all_electrons_eV": 171.7, "VASP_eV": {"Cl and Cr at 400 eV": 98.68, "Cl and Cr_pv at 400 eV": 128.3, "Cl_h and Cr_sv_GW at 900 eV": 131.6}, "error_in_%": {"Cl and Cr at 400 eV": -42.5, "Cl and Cr_pv at 400 eV": -25.3, "Cl_h and Cr_sv_GW at 900 eV": -23.3}}, {"distance_Å": 0.9, "all_electrons_eV": 101.8, "VASP_eV": {"Cl and Cr at 400 eV": 70.23, "Cl and Cr_pv at 400 eV": 81.06, "Cl_h and Cr_sv_GW at 900 eV": 84.02}, "error_in_%": {"Cl and Cr at 400 eV": -31.0, "Cl and Cr_pv at 400 eV": -20.4, "Cl_h and Cr_sv_GW at 900 eV": -17.5}}, {"distance_Å": 1.0, "all_electrons_eV": 63.6, "VASP_eV": {"Cl and Cr at 400 eV": 51.35, "Cl and Cr_pv at 400 eV": 53.8, "Cl_h and Cr_sv_GW at 900 eV": 55.97}, "error_in_%": {"Cl and Cr at 400 eV": -19.3, "Cl and Cr_pv at 400 eV": -15.4, "Cl_h and Cr_sv_GW at 900 eV": -12.0}}, {"distance_Å": 1.1, "all_electrons_eV": 40.5, "VASP_eV": {"Cl and Cr at 400 eV": 37.6, "Cl and Cr_pv at 400 eV": 36.32, "Cl_h and Cr_sv_GW at 900 eV": 37.48}, "error_in_%": {"Cl and Cr at 400 eV": -7.2, "Cl and Cr_pv at 400 eV": -10.3, "Cl_h and Cr_sv_GW at 900 eV": -7.5}}, {"distance_Å": 1.2, "all_electrons_eV": 24.58, "VASP_eV": {"Cl and Cr at 400 eV": 25.72, "Cl and Cr_pv at 400 eV": 23.32, "Cl_h and Cr_sv_GW at 900 eV": 23.79}, "error_in_%": {"Cl and Cr at 400 eV": 4.6, "Cl and Cr_pv at 400 eV": -5.1, "Cl_h and Cr_sv_GW at 900 eV": -3.2}}, {"distance_Å": 1.3, "all_electrons_eV": 14.11, "VASP_eV": {"Cl and Cr at 400 eV": 15.86, "Cl and Cr_pv at 400 eV": 13.9, "Cl_h and Cr_sv_GW at 900 eV": 13.96}, "error_in_%": {"Cl and Cr at 400 eV": 12.4, "Cl and Cr_pv at 400 eV": -1.5, "Cl_h and Cr_sv_GW at 900 eV": -1.1}}, {"distance_Å": 1.4, "all_electrons_eV": 7.119, "VASP_eV": {"Cl and Cr at 400 eV": 8.453, "Cl and Cr_pv at 400 eV": 7.202, "Cl_h and Cr_sv_GW at 900 eV": 7.094}, "error_in_%": {"Cl and Cr at 400 eV": 18.7, "Cl and Cr_pv at 400 eV": 1.2, "Cl_h and Cr_sv_GW at 900 eV": -0.4}}, {"distance_Å": 1.5, "all_electrons_eV": 2.465, "VASP_eV": {"Cl and Cr at 400 eV": 3.286, "Cl and Cr_pv at 400 eV": 2.581, "Cl_h and Cr_sv_GW at 900 eV": 2.457}}, {"distance_Å": 1.6, "all_electrons_eV": -0.577, "VASP_eV": {"Cl and Cr at 400 eV": -0.127, "Cl and Cr_pv at 400 eV": -0.498, "Cl_h and Cr_sv_GW at 900 eV": -0.579}}, {"distance_Å": 1.8, "all_electrons_eV": -3.659, "VASP_eV": {"Cl and Cr at 400 eV": -3.561, "Cl and Cr_pv at 400 eV": -3.625, "Cl_h and Cr_sv_GW at 900 eV": -3.651}}, {"distance_Å": 2.0, "all_electrons_eV": -4.587, "VASP_eV": {"Cl and Cr at 400 eV": -4.579, "Cl and Cr_pv at 400 eV": -4.554, "Cl_h and Cr_sv_GW at 900 eV": -4.571}}]}, "notes_on_the_results": {"doubts": ["At 2 Å a coupled-cluster amplitude is over 0.25, so one determinant describes the pair poorly, and MP2 and CCSD(T) are less sure there."]}, "run_times": ["a free atom's levels in PySCF, in r²SCAN and then Hartree–Fock, to choose its frozen core, 2 runs (1 atoms): 2 to 7 s each on 16 vCPUs (AMD EPYC).", "all-electron runs of a free atom in PySCF: a search of its configurations in r²SCAN, and then LDA, PBE0, ωB97M-V, Hartree–Fock, MP2 and CCSD(T), 2 runs (1 atoms): 9 to 36 s each on 16 vCPUs (AMD EPYC, Intel Xeon).", "all-electron runs of the pair at each distance in PySCF: a search of its configurations in r²SCAN, and then LDA, PBE0, ωB97M-V, Hartree–Fock, MP2 and CCSD(T) (2 atoms): 2,215 s on 16 vCPUs (Intel Xeon).", "a search of the pair's configurations, in all-electron Hartree–Fock in PySCF (2 atoms): 376 s on 16 vCPUs (AMD EPYC).", "all-electron runs of a free atom in PySCF, from each high-spin filling of its s and d orbitals: r²SCAN, LDA, PBE0, ωB97M-V, Hartree–Fock, MP2 and CCSD(T) (1 atoms): 90 s on 16 vCPUs (AMD EPYC).", "all-electron r²SCAN single points without spin in PySCF, of the pair and its atoms (2 atoms): 61 s on 16 vCPUs (AMD EPYC)."]}